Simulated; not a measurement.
{"formula": "Cs2CeCu2Se4", "space_group": "C2/m", "property": "relaxed structure and formation energy", "method": {"name": "r²SCAN+rVV10", "program": "dft", "known_error": "On compounds with a large volume per atom in our tests, it missed measured formation enthalpies by 0.06 eV per atom and volumes by 1.7% on average. Its competing phases and elements may have used any of our builds. Put on one zero, their energies agreed within 0.13 meV per atom in nine of ten, but about one magnetic run in fifty ended in another state."}, "notes": ["A learned potential took the relaxation's first steps, and DFT finished it. No distortion of lower symmetry was looked for, except any that an order of spins or orbitals brings, so the crystal may be unstable against one.", "The hull is built from a list of measured and predicted phases of these elements, in the same method. Most of those were relaxed by a learned potential and then loosely by DFT, which in a few left the potential's cell as it was.", "In our tests the cohesive energies of 22 transition metals missed by 0.4 eV per atom on average, and a compound carries its elements' errors in proportion.", "A label such as Se1 counts that element's sites, in the structure's order.", "The formation energy is relative to bcc Cs, fcc Ce, fcc Cu and trigonal Se.", "Our list of phases has no other structure of this formula, so none was compared.", "r²SCAN leaves the 4f electron of trivalent Ce at the Fermi level, which can make an insulator a metal. A partly filled 4f shell has several states in r²SCAN, and a calculation can end in one that is up to 0.1 eV per atom above the lowest.", "r²SCAN+rVV10 puts Cu's and Ag's filled d levels too high, so such a compound's gap is typically 0.6 to 1.1 eV too narrow, and can close."], "caution": "Some of these results are doubtful; see the notes after them.", "structure": {"cell": {"a": 15.109, "b": 4.163, "c": 8.326, "beta": 108.1}, "sites": [["Cs", "4i", 0.1402, 0, 0.5603], ["Ce", "2a", 0, 0, 0], ["Cu", "4i", 0.324, 0, 0.018], ["Se", "4i", 0.1969, 0, 0.1527], ["Se", "4i", 0.4784, 0, 0.2251]], "relaxed_in": "r²SCAN+rVV10", "before_relaxation": {"source": "a calculated one from the Alexandria database", "space_group": "C2/m", "cell": {"a": 15.343, "b": 4.231, "c": 8.453, "beta": 108.23}, "sites": [["Cs", "4i", 0.1395, 0, 0.5664], ["Ce", "2a", 0, 0, 0], ["Cu", "4i", 0.3249, 0, 0.018], ["Se", "4i", 0.1964, 0, 0.1505], ["Se", "4i", 0.4795, 0, 0.2222]]}}, "values": {"formation_energy_eV_per_atom": -1.291, "energy_above_hull_meV_per_atom": 0, "cohesive_energy_eV_per_atom": 4.07, "band_gap_eV": 0.27, "gap_is_direct": false, "least_direct_gap_eV": 0.34, "density_g_per_cm3": 5.66, "volume_Å3_per_atom": 27.65, "magnetic_order": "none", "dimensions_of_bonding": 3, "is_polar": false, "nearest_neighbours_Å": {"Cu–Se": 2.43, "Ce–Se": 2.85, "Cs–Se": 3.53}, "neighbours": {"Cs": "7 Se at 3.53 to 3.75 Å", "Ce": "6 Se (2 at 2.85 and 4 at 2.89 Å) and 4 Cu at 3.42 Å [CeSe₆ octahedron]", "Cu": "4 Se (1 at 2.43, 2 at 2.48 and 1 at 2.51 Å), 2 Cu at 3.00 Å and 2 Ce at 3.42 Å [CuSe₄ tetrahedron, angles 106 to 114°]", "Se1": "3 Cu (2 at 2.48 and 1 at 2.51 Å), 1 Ce at 2.85 Å and 3 Cs (2 at 3.53 and 1 at 3.75 Å)", "Se2": "1 Cu at 2.43 Å, 2 Ce at 2.89 Å and 4 Cs (2 at 3.57 and 2 at 3.72 Å)"}, "shortest_distances_of_other_pairs_Å": {"Cs–Cu": 3.96}, "lowest_mixture_of_other_formulas": [{"formula": "CsCeCuSe3", "space_group": "Cmcm", "share_of_atoms": 0.667, "formation_energy_eV_per_atom": -1.497, "structure_is_by_analogy": true}, {"formula": "CsCuSe", "space_group": "Cmcm", "share_of_atoms": 0.333, "formation_energy_eV_per_atom": -0.83, "structure_is_from": "Alexandria"}], "energy_above_that_mixture_meV_per_atom": -17}, "notes_on_the_results": {"notes": ["With a gap as narrow as this crystal's, r²SCAN+rVV10 can put the wrong valley lowest, as it does in Ge.", "Through its 6 Se, Ce shares edges with 2 Ce and 4 Cu, and corners with 2 Cu. Through its 4 Se, Cu shares edges with 2 Ce and 2 Cu, and corners with 1 Ce and 2 Cu (Cu–Se–Cu 114°). That count leaves out Cs.", "No lower state came from starting with parallel or opposed spins.", "The band gap is indirect, from the zone-boundary point k = (0, 0, 0.5) to the zone-boundary point k = (0.5, 0.5, 0). The least direct gap lies at the zone-boundary point k = (0, 0, 0.5). Here k is in the reciprocal axes of the conventional cell.", "Its Ce comes out tetravalent, with no moment, which is doubtful in a compound without N, O, F or Cl: in our tests Ce was trivalent in all 30 such compounds that had a gap and a measured structure, though most of their formulas ask for that. So the real crystal, if it exists, may have moments on Ce, and then a narrower gap or none, whatever the method's usual error."]}, "run_times": {"relaxation_and_ground_state": ["The learned potential PET-MAD, first guess at the structure, which DFT may not use (9 atoms): 14 s on 4 vCPUs (AMD EPYC).", "r²SCAN+rVV10 single point, 8 runs (9 atoms): from 9 s (72 k-points, light settings) to 47 s (160 k-points) on 4 vCPUs (Intel Xeon), summing to 2.3 min.", "r²SCAN+rVV10 single point, 6 runs: from 8 s (9 atoms, 192 k-points) to 25 s (18 atoms, 30 k-points, spin-polarised, light settings) on 16 vCPUs (Intel Xeon), summing to 85 s.", "r²SCAN+rVV10 relaxation (9 atoms, 80 k-points, 5 steps): 9 s on 16 vCPUs (Intel Xeon).", "r²SCAN+rVV10 single point with band energies, 2 runs (9 atoms, 96 k-points): 12 s (bands at 40 k-points) and 16 s (bands at 179 k-points) on 16 vCPUs (Intel Xeon).", "Together these used 43 vCPU-minutes."]}}